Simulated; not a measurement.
{"property": "capture of carriers at a defect's level", "host": "β-Ga₂O₃", "formula": "Ga2O3", "space_group": "C2/m", "defect": "Ca on a site of Ga next to a vacancy of Ga", "symbol": "Ca_Ga–v_Ga", "level": "(+1/0)", "lies_on": "site 1 of Ga's 2 kinds (4 O at a mean 1.84 Å in the crystal) and site 2 of Ga's 2 kinds (6 O at a mean 2.00 Å in the crystal)", "series": ["Capture at the levels of Ca_Ga–v_Ga in β-Ga₂O₃", "Capture at the (+1/0) level of Ca_Ga in β-Ga₂O₃, alone and with a neighbouring defect", "Capture at the (+1/0) level of v_Ga in β-Ga₂O₃, alone and with a neighbouring defect"], "method": "Every value is calculated by DFT, and not measured, in our plane-wave PAW DFT code. Each is under its method's name: the screened hybrid HSE06; DD-r²SCAN, which is r²SCAN with a share of 1/ε∞ = 0.265 of unscreened exact exchange; the middle-range hybrid HISS; or plain r²SCAN, whose gap is too narrow. The cell has 170 sites, on r²SCAN's lattice, with one mean-value k-point and smooth cutoffs centred on 510 eV (HSE06 and HISS) and 540 eV (DD-r²SCAN and r²SCAN). Each charge's start came from a search of many sites, shapes and spins in r²SCAN and HSE06, on an earlier build. HSE06 relaxed those starts. To find two states that a downhill path joins, one charge's structure is then given the other charge and relaxed. Each method relaxed both states at those spins, and followed each along the line through the minima, with closed shells kept unpolarised. Lower electronic states were searched for at both minima's structures, and not at the other points. The points take a looser SCF tolerance than the default, which moved a test's energy by under 0.2 meV. Where the carrier leaves its orbital on the defect, the difference of the two curves is extended as a straight line. Levels have Kumagai and Oba's correction (Phys. Rev. B 89, 195205), and count from that method's own band edges. The ions beyond the cell are added, as a second vibration that a point charge displaces, to the relaxation energies, Huang–Rhys factors, light, barriers and cross-sections. Cross-sections follow Alkauskas, Yan and Van de Walle (Phys. Rev. B 90, 075202), on each method's anharmonic curves. All take HSE06's electron–phonon coupling with the bands within 26 meV of the edge, uncorrected for the cell's charge, and a point charge's Sommerfeld factor at HSE06's harmonic mean mass. That analysis is by our own code. There is no spin–orbit coupling, dispersion term, vibrational entropy or narrowing of the gap by vibrations.", "lab_check": {"result": "This kind missed most of the marks that were set before it was compared with measurements. Only its levels passed. The figures are HSE06's, mostly for Si, Ge and GaN, and no gate oxide or silicon nitride was checked.", "levels": "Passed in HSE06 and DD-r²SCAN, and missed in the other two. 55 of 57 were found, and missed by 0.13 eV on average (10% of the gap), and by up to 0.67. DD-r²SCAN's missed by 0.13, HISS's by 0.18 and r²SCAN's by 0.28. Differences within a host missed by 0.14 eV, which is 90% of their mean size, though those over 0.2 eV had the right sign in 93% of pairs. The only three in oxides (Ga₂O₃ and ZnO) were all about 0.4 eV too shallow (34 to 71% of their depth). HSE06's gaps of GaN and AlN are 8% too narrow, and the other hybrids' 5 to 16% too wide. Oxides' gaps may be further off.", "relaxation_energies": "Missed. 20 were too large by 0.17 eV on average (53% of the measured mean), as an offset and not a factor, and the other hybrids' were larger still. In GaN about 0.07 eV of that comes from how the measured ones are defined. Changes within a host were good to 28%, and those over 0.1 eV had the right sign in 96% of pairs. Ten phonon energies were 37% too low, largely as they leave out the ions beyond the cell.", "light": "Missed. All 16 energies were too low, by 0.45 eV on average (17%; DD-r²SCAN's missed by 12% and HISS's by 11%) and by up to 1.3 in ZnO, though changes over 0.2 eV within a host all had the right sign. Ten widths in GaN were within 11% on average, but their order was unreliable.", "cross_sections": "Missed badly. 30 of 44 got a value. The 16 that release under three times their relaxation energy were off by a median factor of 10, and by up to 10⁵. The other 14 were off by a median factor of about 6,000, and by up to 10¹⁰ or more, nearly all too low, as were all 7 at attractive centres.", "barriers": "Missed. The cross-sections' own had a value for only 11, which missed by 0.02 eV on average, or as much as their size. Of the 16 classical barriers on the curves, 8 were under 0.1 eV, and the rest were 0.12 to 2.3 eV. So a high barrier or a small cross-section here doesn't show that the real capture is slow."}, "known_error": "A random sample, of 69 levels of 25 defects, was repeated in HSE06 in a cell about twice as large, at one k-point. In gaps over 2 eV the levels moved by 0.3% of the gap on average, the relaxation energies by 1.5% of their mean and the barriers by 5% of theirs. In narrower gaps those were 1.3%, 7% and 27%, the last mostly in a few cases. Cross-sections typically moved under twofold, but at worst by over 10⁵ (in Ge). By the later, fuller set of those repeats, about one in nine distances between the minima, and one in seven Huang–Rhys factors, moved by 10% or more. Searching 26 crossings in all coordinates changed their barriers by about 20% of their mean, and lowered 5 by over 0.1 eV. In a small cell, VASP's HSE06 repeated 172 sums of the two relaxation energies to 0.3% of their mean in the wider gaps, and to 0.5% in the narrower. In one more it ended in another electronic state, and was 55% higher. A barrier that rests on an extended curve is rough. Searching 61 defects again, with three times the random moves, found a lower state at 7 of their 183 stable charges (4%).", "definitions": "Q is the mass-weighted distance along the straight line from the higher charge's minimum (x = 0) to the lower's (x = 1). A charge's relaxation energy is its energy at the other's structure above its own minimum. Its phonon energy is from the cell's curvature along Q about that minimum, and its Huang–Rhys factor counts the phonons in its relaxation. A barrier on the curves is the least classical energy at which the two states meet, with the carrier at its band's edge. Tunnelling or a crossing off the line can make a real activation energy far lower, and a repulsive centre's field adds to it. Marcus's is (released − λ)²/4λ, for the mean relaxation energy λ, where the two are within twofold. A capture is inverted if it releases more than the final charge's relaxation energy. Light's energies are vertical ones, between the level and that band's edge. They're given where they lie in the gap and both charges keep the carrier on the defect, and don't show that it glows. A width is at half height, for a Gaussian. It takes one vibration along the line for all those in the cell, and so is narrower than they would give wherever soft and stiff ones both take part. A cross-section is for direct capture by many phonons alone, into one final structure, and is the coefficient over √(3kT/m), with the density-of-states mass. It leaves out capture through excited or hydrogen-like states, other vibrations, Auger capture and light, so a real one can be far larger. The carrier is taken to be in its band, though many oxides trap holes by themselves. A host's atom between the sites, with an empty site beside it, has sometimes just swung aside by about 1 Å, with its bonds whole. A small v is a vacancy.", "notes_with_values_in_HSE06_unless_they_name_another_method": ["In this host HSE06 traps a hole with no defect, about 0.24 eV from its band's edge. So a defect binds one only by as much as its level is deeper than that.", "Some of these results are doubtful; see the notes after them."], "band_gap_eV": {"HSE06": 4.21, "DD-r²SCAN": 5.54, "HISS": 5.39, "r²SCAN": 3.02}, "level_above_valence_band_eV": {"HSE06": 1.09, "DD-r²SCAN": 1.89, "HISS": 1.72, "r²SCAN": 0.32}, "distance_between_the_minima_u½Å": {"HSE06": 2.73, "DD-r²SCAN": 2.69, "HISS": 2.73, "r²SCAN": 2.67}, "longest_move_of_an_atom_Å": {"HSE06": 0.28, "DD-r²SCAN": 0.22, "HISS": 0.21, "r²SCAN": 0.36}, "part_of_each_relaxation_energy_from_ions_beyond_the_cell_eV": 0.3, "states": [{"charge": 1, "net_spin_μB": 1, "structure_in_HSE06": "One O lies between the sites, with 1 O at 1.28 Å and 1 Ga at 2.02 Å. One Ca lies on a 6-fold site of Ga, with 6 O at 2.16 to 2.42 Å. A 3-fold site of O is empty, 1.10 Å from the O and 4.38 Å from the Ca. A 4-fold site of Ga is empty, 1.06 Å from the O and 3.07 Å from the Ca. The two empty sites are 1.84 Å apart. Those two atoms are 3.56 Å apart.", "relaxation_is_a_rough_one_from_an_extended_curve_in": "r²SCAN", "relaxation_energy_eV": {"HSE06": 1.2, "DD-r²SCAN": 1.37, "HISS": 1.44, "r²SCAN": 0.9}, "phonon_energy_meV": {"HSE06": 32, "DD-r²SCAN": 35, "HISS": 35, "r²SCAN": 28}, "Huang_Rhys_factor": {"HSE06": 31.0, "DD-r²SCAN": 35.0, "HISS": 36.0, "r²SCAN": 25.0}}, {"charge": 0, "net_spin_μB": 2, "structure_in_HSE06": "One Ca lies 0.32 Å from a 6-fold site of Ga, with 6 O at 2.16 to 2.44 Å. A 4-fold site of Ga is empty, 3.00 Å from the Ca. Of the host's other atoms, these have drawn together: O–O from 2.95 to 1.29 Å. Of the host's other atoms, these have drawn apart: Ga–O from 1.94 to 2.92 Å.", "relaxation_energy_eV": {"HSE06": 1.28, "DD-r²SCAN": 1.42, "HISS": 1.49}, "phonon_energy_meV": {"HSE06": 36, "DD-r²SCAN": 38, "HISS": 39, "r²SCAN": 30}, "Huang_Rhys_factor": {"HSE06": 31.0, "DD-r²SCAN": 33.0, "HISS": 35.0, "r²SCAN": 25.0}}], "electron_capture": {"reaction": "Ca_Ga–v_Ga(+1) + e⁻ → Ca_Ga–v_Ga(0)", "centre": "attractive", "energy_released_eV": {"HSE06": 3.11, "DD-r²SCAN": 3.65, "HISS": 3.67, "r²SCAN": 2.7}, "barrier_rests_on_an_extended_curve_in": "HSE06, DD-r²SCAN, HISS and r²SCAN", "barrier_on_the_curves_eV": {"HSE06": "0.6 to 0.7, by whether the extension is straight or follows the carrier's eigenvalue, whose 0.6 is usually the nearer", "r²SCAN": "0.5 to 0.9, by whether the extension is straight or follows the carrier's eigenvalue, whose 0.5 is usually the nearer"}, "Marcus's_barrier_eV": {"HSE06": 0.71, "DD-r²SCAN": 0.91, "HISS": 0.83, "r²SCAN": 0.87}, "emitted_light_eV": {"HSE06": 1.83, "DD-r²SCAN": 2.23, "HISS": 2.18, "r²SCAN": 1.77}, "its_width_at_0_K_eV": {"HSE06": 0.53, "DD-r²SCAN": 0.58, "HISS": 0.6}, "absorbed_light_that_frees_the_carrier_eV": {"DD-r²SCAN": 5.02, "HISS": 5.11}, "doubts_on_the_cross_section": "An attractive centre often captures much faster through its hydrogen-like states.", "direct_multiphonon_cross_section_at_300_K_cm²": {"DD-r²SCAN": 1.4e-23, "HISS": 2.1e-23}, "its_range_among_the_hybrids_in_decades": 0.2, "in_HSE06": {"coupling_eV_per_u½Å": 0.017, "coupling_taken_at": "Ca_Ga–v_Ga(0)", "Sommerfeld_factor_at_300_K": 7.7}}, "hole_capture": {"reaction": "Ca_Ga–v_Ga(0) + h⁺ → Ca_Ga–v_Ga(+1)", "centre": "neutral", "energy_released_eV": {"HSE06": 1.09, "DD-r²SCAN": 1.89, "HISS": 1.72, "r²SCAN": 0.32}, "barrier_rests_on_an_extended_curve_in": "DD-r²SCAN and r²SCAN", "barrier_on_the_curves_eV": {"HSE06": 0.0, "DD-r²SCAN": 0.06, "HISS": 0.02}, "Marcus's_barrier_eV": {"HSE06": 0.0, "DD-r²SCAN": 0.04, "HISS": 0.01, "r²SCAN": 0.1}, "emitted_light_eV": {"DD-r²SCAN": 0.52, "HISS": 0.28}, "absorbed_light_that_frees_the_carrier_eV": {"HSE06": 2.37, "DD-r²SCAN": 3.31, "HISS": 3.21, "r²SCAN": 1.25}, "direct_multiphonon_cross_section_at_300_K_cm²": {"HSE06": 1.2e-15, "DD-r²SCAN": 2.9e-16, "HISS": 8.1e-16, "r²SCAN": 2.7e-17}, "its_range_among_the_hybrids_in_decades": 0.6, "in_HSE06": {"coupling_eV_per_u½Å": 0.0063, "coupling_taken_at": "Ca_Ga–v_Ga(+1)", "Sommerfeld_factor_at_300_K": 1.0, "coefficient_at_300_K_cm³_per_s": 7.1e-09, "cross_section_cm²": {"150 K": 1.9e-15, "450 K": 8.4e-16}, "its_activation_energy_near_300_K_eV": -0.02}}, "agreement_between_methods": {"the_level_lies": {"in the gap's lower half": "HSE06, DD-r²SCAN, HISS and r²SCAN"}, "the_lower_barrier_on_the_curves_is": {"the hole's": "DD-r²SCAN and HISS"}, "the_electron's_capture_is": {"inverted": "HSE06, DD-r²SCAN, HISS and r²SCAN"}, "the_hole's_capture_is": {"not inverted": "HSE06 and r²SCAN", "inverted": "DD-r²SCAN and HISS"}, "range_of_λ_among_the_hybrids_as_percent_of_its_mean": 17}, "atoms_in_HSE06": {"orbital_that_takes_the_carrier": "By Löwdin's projections at x = 0.5 and one k-point, which can make like atoms differ, it has 72% on O4 (mostly p) and 6% on O11 (mostly p), and 4% on the half of the atoms that is furthest from the defect.", "bonds_and_near_distances_that_change_most_Å_from_+1_to_0": ["O1–O4 2.46 → 2.70", "Ga5–O4 2.065 → 1.918", "Ga3–O4 2.006 → 1.884", "O4–Ga4 2.039 → 1.925", "Ga3–O13 1.913 → 1.987", "O11–Ga6 2.086 → 2.017", "Ga5–O14 1.905 → 1.971", "O2–O4 3.011 → 3.046", "O2–O3 2.896 → 2.864"], "columns": "atom | place at x = 0, in Å from the defect's middle | move to x = 1, in Å | moments at x = 0 and 1, in μB | Bader charges likewise", "nearest_atoms": ["O1 | 0.12 -0.77 -0.47 | -0.25 -0.11 0.04 | 0.40 0.46 | -0.33 -0.35", "Ca1 | 0.40 1.74 2.05 | 0.01 -0.03 -0.07 | 0.01 0.01 | 1.61 1.61", "O2 | 0.46 -0.23 0.65 | -0.11 -0.05 -0.04 | 0.48 0.47 | -0.38 -0.39", "O3 | -0.80 1.86 -0.92 | -0.01 0.01 0.03 | 0.81 0.82 | -0.76 -0.76", "Ga1 | 0.45 -2.76 -0.53 | -0.02 -0.01 0.01 | 0.01 0.01 | 1.97 1.97", "O4 | 1.69 0.26 -2.06 | -0.01 0.02 -0.01 | -0.77 0.01 | -0.79 -1.30", "O5 | -1.73 1.79 1.73 | 0.00 0.00 0.02 | 0.05 0.05 | -1.34 -1.34", "O6 | 0.82 3.57 0.98 | -0.01 0.00 -0.01 | 0.01 0.01 | -1.35 -1.36", "Ga2 | -2.91 -1.24 -1.34 | 0.02 0.01 0.01 | 0.00 0.01 | 2.00 2.01", "O7 | 2.41 1.76 3.05 | -0.01 -0.01 -0.02 | 0.00 0.00 | -1.37 -1.37", "O8 | 0.20 0.11 3.70 | 0.00 0.00 -0.01 | 0.00 0.00 | -1.36 -1.36", "O9 | 0.22 3.43 3.72 | 0.00 -0.01 -0.02 | 0.00 0.00 | -1.35 -1.35", "Ga3 | 3.50 0.27 -1.20 | -0.13 0.01 -0.04 | -0.01 0.00 | 2.05 2.04", "Ga4 | 1.75 -1.28 -3.39 | 0.01 0.10 0.07 | -0.01 0.00 | 2.05 2.04", "Ga5 | 1.73 1.84 -3.39 | 0.03 -0.10 0.07 | -0.01 0.00 | 2.05 2.04", "O10 | 3.64 -1.24 -2.67 | 0.04 -0.06 0.00 | -0.03 0.00 | -1.33 -1.35", "O11 | 3.60 1.77 -2.66 | 0.07 0.09 0.00 | -0.05 0.00 | -1.32 -1.35", "O12 | 2.04 0.28 -4.51 | 0.05 -0.01 -0.07 | -0.03 0.00 | -1.33 -1.35", "Ga6 | 3.44 3.29 -1.24 | 0.02 0.00 -0.01 | 0.00 0.00 | 2.05 2.05", "O13 | 5.40 0.27 -0.93 | -0.06 0.00 -0.01 | 0.00 0.00 | -1.34 -1.33", "O14 | 2.08 3.32 -4.54 | -0.01 -0.05 0.02 | 0.00 0.00 | -1.34 -1.34"]}, "curves_in_HSE06": {"columns": "x | Q in u½Å | the cell's energy in eV above its own minimum, of Ca_Ga–v_Ga(+1) | of Ca_Ga–v_Ga(0). Brackets mark a point that the curve leaves out, as one charge's electrons are changing their state there or before it, and a dash one that wasn't obtained.", "points": ["-1.68 | -4.58 | 2.592 | (4.376)", "-1.23 | -3.35 | 1.397 | (3.052)", "-0.80 | -2.19 | 0.599 | (2.139)", "-0.39 | -1.06 | 0.140 | (1.565)", "0.00 | 0.00 | 0.000 | 0.983", "0.25 | 0.68 | 0.058 | 0.576", "0.50 | 1.36 | 0.232 | 0.265", "0.75 | 2.05 | 0.517 | 0.068", "1.00 | 2.73 | 0.900 | 0.000", "1.36 | 3.71 | (1.319) | 0.152", "1.71 | 4.66 | – | 0.614", "2.06 | 5.61 | – | 1.416", "2.41 | 6.57 | – | 2.619"]}, "host_crystal": {"primitive_cell_Å": ["0.0000 3.0398 0.0000", "-1.3888 0.0000 5.6410", "6.1283 -1.5199 0.0022"], "supercell_matrix": [[-2, -2, -1], [-4, 1, 0], [1, -1, -2]], "nearest_image_Å": 12.6, "means_over_directions_in_r²SCAN": {"optical_permittivity": 3.78, "static_permittivity": 11.0, "mean_longitudinal_optical_phonon_meV": 80}, "masses_of_one_band_and_valley_in_HSE06": {"electron": {"density_of_states": 0.27, "harmonic_mean": 0.27}, "hole": {"density_of_states": 3.7, "harmonic_mean": 3.6}}}, "notes_on_the_results": {"notes_with_values_in_HSE06_unless_they_name_another_method": ["The search for starts, in HSE06 or r²SCAN, met a state well under its own lowest Ca_Ga–v_Ga(+1), at this charge or another, in which the host had rearranged further or another defect had formed. That state wasn't taken as a start.", "In the search for starts Ca_Ga–v_Ga(+1) had another spin within 0.1 eV, so its spin is undecided.", "Ca_Ga–v_Ga(+1) has opposed moments, and may be a broken-symmetry stand-in for its true spin state.", "The search for starts, in HSE06 or r²SCAN, met a state well under its own lowest Ca_Ga–v_Ga(0), at this charge or another, in which the host had rearranged further or another defect had formed. That state wasn't taken as a start.", "In r²SCAN the search's lowest Ca_Ga–v_Ga(0) had a net spin of 0 μB, but that method's values here are at HSE06's spin.", "When the search's Ca_Ga–v_Ga(+1), which is 0.71 eV above the lowest, was given an electron, it relaxed to a state 0.25 eV above the lowest Ca_Ga–v_Ga(0).", "In HSE06, DD-r²SCAN, HISS and r²SCAN Ca_Ga–v_Ga(0) changes its electronic state on the way to the conduction band, probably as its remaining hole hops to the carrier's atom. Its curve is extended from before that change.", "In r²SCAN the curves leave out one or more points at or between the minima, from where the energy or slope breaks from their trend, so barriers beyond that are less sure."]}, "run_times": ["HSE06 relaxation and search for lower electronic states in our DFT code, 4 runs (169 atoms): 38 to 47 s each on one H100.", "HSE06 in our DFT code: both charges' relaxations, the points of both curves, and the searches for lower electronic states (169 atoms): 297 s on one H100.", "HSE06 relaxation of the perfect supercell, and band edges in the primitive cell, in our DFT code (170 atoms): 19 s on one H200.", "HSE06 electron–phonon couplings with the band edges in our DFT code (169 atoms): 217 s on one H100.", "DD-r²SCAN in our DFT code: both charges' relaxations, the points of both curves, and the searches for lower electronic states (169 atoms): 427 s on one H100.", "DD-r²SCAN relaxation of the perfect supercell, and band edges in the primitive cell, in our DFT code (170 atoms): 17 s on one H200.", "HISS in our DFT code: both charges' relaxations, the points of both curves, and the searches for lower electronic states (169 atoms): 438 s on one H100.", "HISS relaxation of the perfect supercell, and band edges in the primitive cell, in our DFT code (170 atoms): 51 s on one H200.", "r²SCAN in our DFT code: both charges' relaxations, the points of both curves, and the searches for lower electronic states (169 atoms): 1,524 s on 32 vCPUs (AMD EPYC 9755).", "r²SCAN relaxation of the perfect supercell, and band edges in the primitive cell, in our DFT code (170 atoms): 20 s on 32 vCPUs (AMD EPYC)."]}